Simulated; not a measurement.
{"formula": "PdZnAl", "space_group": "I4mm", "property": "electric field gradients and quadrupole couplings", "method": {"name": "r²SCAN", "program": "our DFT code", "known_error": "In our tests on 74 crystals, 83 quadrupole couplings of various elements lay typically 10% from the measured ones, and within 25% four times in five, though small ones can be far off."}, "notes": ["The gradients are for atoms at rest. Vzz is the tensor's principal value of largest size. A coupling is the size of eQVzz/h, for the isotope's tabulated quadrupole moment Q (Stone, IAEA, INDC(NDS)-0833, 2021).", "The gradient at Pd is what is left of large parts that cancel. In our repeats of gradients over 0.3 × 10²¹ V/m² that passed our other checks, our DFT code's and VASP's sizes differed by over a quarter at 3 of 36 sites of Pd and 12 of 55 of Pt."], "caution": "Some of these results are doubtful; see the notes after them.", "structure": {"cell": {"a": 3.18, "c": 8.419}, "sites": [["Pd", "2a", 0, 0, 0], ["Zn", "2a", 0, 0, 0.3303], ["Al", "2a", 0, 0, 0.6577]], "relaxed_in": "r²SCAN", "starting_structure": "a calculated one from the Alexandria database"}, "values": {"sites": {"Pd": {"Vzz_1e21_V_per_m2": -4.36, "asymmetry": 0.0, "isotope": "105Pd", "quadrupole_coupling_size_MHz": 69.5, "highest_NQR_line_MHz": 20.9}, "Zn": {"Vzz_1e21_V_per_m2": -2.71, "asymmetry": 0.0, "isotope": "67Zn", "quadrupole_coupling_size_MHz": 7.98, "highest_NQR_line_MHz": 2.39}, "Al": {"Vzz_1e21_V_per_m2": -0.63, "asymmetry": 0.0, "Vzz_axis": "along c (along its bonds to Pd and Zn)", "isotope": "27Al", "quadrupole_coupling_size_MHz": 2.24, "highest_NQR_line_MHz": 0.673}}}, "ground_state": {"method": "r²SCAN", "program": "our DFT code", "energy_above_hull_meV_per_atom": 68, "magnetic_order": "none"}, "notes_on_the_results": {"notes": ["By Löwdin's projections, Al's p orbital along the axis of Vzz holds 1.01 electrons, and the two across it 0.84 each on average. These counts move charge from anions to cations, so they compare only between sites with like neighbours, and to about 0.03 electron. In our tests an imbalance of under 0.2 electron followed the gradient poorly.", "At Pd and Zn, a coarser mesh of k-points may change the gradient by up to a quarter, or by 0.04 × 10²¹ V/m² where it is small."]}, "run_times": {"this_property": ["Our DFT code, r²SCAN single point with electric field gradients (3 atoms, 23,328 k-points): 26 s on 16 vCPUs (Intel Xeon).", "Our DFT code, r²SCAN single point with electric field gradients (3 atoms, 9,600 k-points): 31 s on 4 vCPUs (Intel Xeon).", "Our DFT code, r²SCAN single point (3 atoms, 5,400 k-points): 39 s on 4 vCPUs (Intel Xeon).", "Together these used 12 vCPU-minutes."]}}